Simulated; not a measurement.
{"formula": "Tl2Cd2(SO4)3", "space_group": "P2_13", "property": "relaxed structure and ground state", "method": {"name": "BLYP", "program": "dft", "in_general": "The crystal is relaxed with density functional theory in a plane-wave PAW code, using BLYP, a GGA functional, with spin. DFT starts from a learned potential's guess (PET-MAD or PET-OMat) where that lies near the starting structure, and from the starting structure too where the guess goes far. A few collinear magnetic orders are tried wherever a moment survives, and the relaxation keeps the starting symmetry unless such an order lowers it. All this is at 0 K, for perfectly ordered crystals, without zero-point energy, spin–orbit coupling, a Hubbard U or long-range dispersion forces.", "caveats": ["Spin–orbit coupling, which is left out, may narrow this gap. In our tests on 202 insulators with thallium, pooled over methods from PBE and r²SCAN to hybrids and G₀W₀, it took 0.15 eV off the gap in the median, and up to 1.0."]}, "values": {"volume_Å3_per_atom": 16.33, "density_g_per_cm3": 4.93, "formation_energy_eV_per_atom": -1.271, "band_gap_eV": 3.68, "least_direct_gap_eV": 3.69, "magnetic_order": "none"}, "structure": {"cell": {"a": 10.746}, "sites": [["Tl", "4a", 0.0553, 0.0553, 0.0553], ["Tl", "4a", 0.8167, 0.8167, 0.8167], ["Cd", "4a", 0.3307, 0.3307, 0.3307], ["Cd", "4a", 0.5881, 0.5881, 0.5881], ["S", "12b", 0.0152, 0.2251, 0.375], ["O", "12b", -0.015, 0.5943, 0.1777], ["O", "12b", 0.0148, 0.0694, 0.7328], ["O", "12b", 0.0318, 0.8128, 0.222], ["O", "12b", 0.0846, 0.8553, 0.7603]], "relaxed_in": "BLYP", "starting_structure": "a measured one from the Crystallography Open Database", "before_relaxation": {"space_group": "P2_13", "cell": {"a": 10.421}, "sites": [["Tl", "4a", 0.0518, 0.0518, 0.0518], ["Tl", "4a", 0.8175, 0.8175, 0.8175], ["Cd", "4a", 0.3322, 0.3322, 0.3322], ["Cd", "4a", 0.5896, 0.5896, 0.5896], ["S", "12b", 0.0141, 0.2222, 0.3758], ["O", "12b", 0.0001, 0.5958, 0.1732], ["O", "12b", 0.0121, 0.061, 0.741], ["O", "12b", 0.038, 0.8161, 0.218], ["O", "12b", 0.0981, 0.8553, 0.747]]}}, "measured": ["Measured at 295 K: a = 10.421 Å (Guelylah et al., Acta Crystallographica C, 1996; COD 2005699). The relaxed volume is 9.7% larger. In the measured cell, the relaxed fractional coordinates put every atom within 0.20 Å of its measured place."], "notes_on_the_results": {"notes": ["Relaxed Tl₂Cd₂(SO₄)₃: space group P2_13, 76 atoms in the primitive cell, 16.33 Å³ per atom, 4.93 g/cm³", "Neighbours: Tl1 and Tl2 have 9 O at 2.93 to 3.50 Å [more O from 3.57 Å]. Cd1 and Cd2 have 6 O at 2.32 to 2.38 Å [CdO₆ octahedron, angles 81 to 102°]. S has 4 O (1 at 1.49, 1 at 1.50 and 2 at 1.51 Å). O1 and O4 have 1 S at 1.51 Å, 1 Cd at 2.32 Å (S–O–Cd 129 to 140°) and 1 Tl at 2.93 to 2.97 Å. O2 has 1 S at 1.50 Å, 1 Cd at 2.35 Å (S–O–Cd 158°) and 3 Tl (1 at 3.26, 1 at 3.50 and 1 at 3.57 Å). O3 has 1 S at 1.49 Å, 1 Cd at 2.38 Å (S–O–Cd 165°) and 2 Tl at 3.17 and 3.39 Å. The shortest Tl–S distance is 3.65 Å.", "Formation energy: −1.271 eV per atom, from hcp Tl (space group P6_3/mmc), hcp Cd (space group P6_3/mmc), orthorhombic S₈ (space group Fddd) and O₂ molecules.", "Magnetism: no moments survive from a start with parallel spins.", "Band gap (BLYP): 3.68 eV, indirect, from a point near k = (0.23, 0, 0) to Γ. At their nearest, the two edges' k-points lie 0.13 Å⁻¹ apart. The least direct gap is 3.69 eV, at a point near k = (0.06, 0.06, 0.06). Spin–orbit coupling, which is left out, may narrow this gap. In our tests on 202 insulators with thallium, pooled over methods from PBE and r²SCAN to hybrids and G₀W₀, it took 0.15 eV off the gap in the median, and up to 1.0. Here k is in the reciprocal axes of the conventional cell."]}, "run_times": {"this_calculation": ["The learned potential PET-MAD, first guess at the structure, which DFT may not use (76 atoms): 19 s on 4 vCPUs (AMD EPYC).", "BLYP single point (76 atoms, 3×3×3 k-mesh, spin-polarised): 2.3 min on 16 vCPUs (Intel Xeon).", "BLYP relaxation, 2 runs (76 atoms): 50 s (32 k-points, 2 steps) and 4.6 min (3×3×3 k-mesh, 16 steps) on 16 vCPUs (AMD EPYC).", "BLYP single point with band energies, 2 runs (76 atoms, 3×3×3 k-mesh): 59 s (bands at 9 k-points) and 1.9 min (bands at 19 k-points) on 16 vCPUs (AMD EPYC).", "Together these used 2.8 vCPU-hours."]}}